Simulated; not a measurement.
{"formula": "Cr2F5", "space_group": "C2/c", "property": "barrier to an ion's migration", "of": {"ion": "F", "charge": -1, "mechanism": "interstitial", "path": "the easiest"}, "method": {"name": "r²SCAN+U (U = 1 eV on Cr) in a supercell, on paths from nudged elastic bands in the learned potential PET-OMat", "program": "The DFT code, with UPET 0.3.1 and ASE 3.30 for the paths", "known_error": "For insulators' own interstitials we have compared only four barriers with measurements, and plain r²SCAN was 0.2 to 0.4 eV too low for F in three fluorites, and 0.06 for Ag in AgBr; none of those tests was on a magnet."}, "notes": ["Within one search, any second potential only recalculates the energies, with no atom moved, and its figures aren't given here.", "The remaining notes are on the crystal's structure and ground state.", "In our tests on five chlorides and bromides, the gap in r²SCAN with a U was up to 1.5 eV too narrow. We have tested no fluoride, whose gap may be several eV too narrow.", "r²SCAN+U can choose the wrong magnetic order, or give one to a crystal that really has none."], "caution": "The crystal's structure or ground state is in some doubt; see the notes after the results.", "structure": {"cell": {"a": 7.809, "b": 7.456, "c": 7.131, "beta": 120.53}, "sites": [["Cr", "4c", 0.25, 0.25, 0], ["Cr", "4d", 0.25, 0.25, 0.5], ["F", "4e", 0, 0.1842, 0.25], ["F", "8f", 0.1326, 0.2232, 0.6787], ["F", "8f", 0.1811, 0.4957, 0.4603]], "relaxed_in": "r²SCAN+U (U = 1 eV on Cr)", "starting_structure": "a measured one from the Crystallography Open Database"}, "values": {"barrier_eV": null}, "ground_state": {"method": "r²SCAN+U", "program": "dft", "energy_above_hull_meV_per_atom": 10, "magnetic_order": "antiferromagnetic"}, "notes_on_the_results": {"notes": ["No barrier is given, since with the charge of F as a simple ion, the supercell of one of the interstitial's forms has no gap left, so either that isn't its charge or the supercell is too small.", "The search ran in the learned potential PET-OMat, in a supercell of 56 atoms that repeats every 7.8 Å, with the crystal's lattice held. The interstitial is made by adding F⁻, against a uniform background charge.", "As the potential relaxes it in this supercell, without DFT, the interstitial can rest in several forms. Form A is spread out, with 3 F atoms off their sites in place of 2, whose sites span 2.74 Å. Form B, which is 0.14 eV higher, is a pair of F atoms 2.46 Å apart that share one F2 site. Form C, which is 0.21 eV higher, is spread out, with 4 F atoms off their sites in place of 3, whose sites span 5.26 Å. Form D, which is 0.22 eV higher, is spread out, with 3 F atoms off their sites in place of 2, whose sites span 2.70 Å. Form E, which is 0.25 eV higher, is a pair of F atoms 2.39 Å apart that share one F2 site. Form F, which is 0.25 eV higher, is at (0.08, 0.16, 0.07), with 1 Cr at 1.83 Å and 4 F at 2.33 to 2.57 Å. Form G, which is 0.26 eV higher, is a pair of F atoms 2.35 Å apart that share one F1 site. In r²SCAN+U, form A is the lowest, and form G is 0.30 eV higher, form C is 0.30 eV higher, form D is 0.56 eV higher, form B is 0.69 eV higher, form F is 0.75 eV higher and form E is 0.76 eV higher.", "Energies are counted from the interstitial's lowest form, and the potential's values, in the same supercell, are in brackets. Those values, all of the potential's other figures below and the lengths of the hops come from structures that the potential relaxed and DFT didn't. The interstitial's hops calculated in r²SCAN+U are one from form A to form G, of 0.98 Å, with its saddle at 0.87 eV (0.24); one from form A to form E, in which 2 atoms move together, by 1.23 and 1.00 Å, at 1.18 eV (0.27); one from form C to form G, in which 2 atoms move together, by 0.76 and 0.75 Å, at 1.34 eV (0.25); one from form C to form F, in which 3 atoms move, but not in step, by 0.85, 0.76 and 0.75 Å, at 1.44 eV (0.26); one from form A to form A, in which 2 atoms move together, by 0.98 and 0.98 Å, at 1.80 eV (0.28).", "DFT's steps broke off before they had settled the saddle at 1.34 eV, the saddle at 0.87 eV, the saddle at 1.80 eV, the saddle at 1.44 eV and the saddle at 1.18 eV, so each of those energies is only the last step's, and is no result. The potential's own energies, on structures that it relaxed and DFT didn't, give 0.28 eV in this supercell. Taken as they stand, DFT's give a path along [101] at 1.44 eV. That figure comes from a run that broke down, so it is no result. The path also needs 3 other kinds of hop, with lower saddles, which only the potential calculated.", "The potential's own figures are also in doubt, since the interstitial's forms shift against each other by 0.49 eV between supercells of 56 and 280 atoms.", "The remaining notes are on the crystal's structure and ground state.", "The lowest calculated mixture of competing phases rests on the fitted energy of Cr, with which that metal's compounds are usually off by 0.1 eV for each of its atoms, and seldom by over 0.3. Alloys and other metal-rich compounds of Cr are left out in r²SCAN+U, and one of them might lower the mixture.", "In rougher runs, whose k-points may differ, another magnetic order lies only 0.6 meV per Cr above the one that is given, and has a gap in r²SCAN+U that is about 0.4 eV wider."]}, "run_times": {"this_property": ["The learned potential PET-OMat, relaxations and nudged elastic bands for an interstitial's hops, then single points of the smaller cell in MACE-MPA-0 (57 atoms, at least 10 paths, minima and saddles relaxed again with 281 atoms): 71 min on 16 vCPUs (AMD EPYC).", "The learned potential PET-OMat, finite-difference Hessian to precondition DFT's steps, 12 runs (57 atoms): 29 to 54 s each on 4 vCPUs (AMD EPYC), summing to 10 min.", "r²SCAN+U single point, 84 runs (57 atoms, 1 k-point, spin-polarised, charged cell): 18 to 45 s each on 4 vCPUs (AMD EPYC), summing to 51 min.", "Together these used 23 vCPU-hours."]}}